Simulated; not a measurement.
{"material": "amorphous Ta₀.₈Si₀.₂O₂.₄ on Ga₂AsSb", "family": "amorphous insulators on silicon, germanium and other cubic channels", "design": {"channel": "Ga2AsSb", "host": "Ta", "guest": "Si", "share": 0.2, "nitrogen": 0}, "what": "one cell of amorphous Ta₀.₈Si₀.₂O₂.₄", "formula": "Ta24O72Si6", "method": "Quenched from the melt with the learned potential PET-MAD, which also gave the vibrations, and relaxed with its cell in r²SCAN (our DFT code). The gap with vibrations is from one snapshot, so its difference from the gap at rest is noisy. A gap is at Γ. It passes over one filled level for every 20 anions, and up to as many empty ones that are spread over fewer than ten atoms. The optical permittivity is from r²SCAN in VASP.", "check_against_measurements": {"summary": "This method failed its check, against internal photoemission from one group on 12 channels and photoemission from seven groups on silicon. Between channels, a change in the insulator's conduction edge over the channel's valence edge was 0.68 eV off (root mean square), where 0.5 was allowed and predicting no change gives 0.70. A change of insulator was 0.69 eV off for electrons, against 0.64, and 0.87 for holes, against 0.92. Without silica, both were about twice as far off as predicting no change. Against internal photoemission, the conduction edges of insulators other than silica lay 0.5 eV too low on silicon, on average, and 0.5 eV too high on germanium. Barriers for holes were 0.7 eV too high on average, and Al₂O₃'s and HfO₂'s on silicon 0.9 to 2.3 eV too high. Nine of the alloy channels weren't compared, SiGe among them. The channel's gap, which the barrier for electrons subtracts, is unchecked, as are the density, the permittivity and the bonds.", "properties": {}}, "caveats": ["By our own rule, a cell is partly crystallised if its cations' strongest Bragg peak is over half a perfect crystal's. Glassy ones have 0.15 to 0.4 of it, and some lie between.", "The hybrid's gaps of these glasses can miss those of real films by about 2 eV either way. Silica's is 9.9 eV against a measured 8.9 (Afanas'ev and Stesmans, 2000)."], "quench_ps": 13.8, "partly_crystallised": false, "density_g_cm3": 5.766, "optical_permittivity_zz": 3.386, "gap_ev": {"r2scan": 4.142, "hse06": 5.065, "dielectric_dependent_pbe0": 6.264, "dielectric_dependent_pbe0_with_vibrations": 6.015}, "cations": {"Si": {"anions_around": 4.0, "median_bond_angstrom": 1.626}, "Ta": {"anions_around": 5.292, "median_bond_angstrom": 1.934}}, "largest_force_left_ev_angstrom": 0.061, "structure_from_learned_potential": {"lattice_angstrom": [[11.814, 0.0, 0.0], [0.0, 11.814, 0.0], [0.0, 0.0, 11.814]], "sites_fractional": [["Si", 0.9481, 0.2657, 0.4583], ["Ta", 0.833, 0.6996, 0.1221], ["O", 0.328, 0.783, 0.4328], ["O", 0.8586, 0.1554, 0.0077], ["Ta", 0.9554, 0.1944, 0.119], ["O", 0.9329, 0.5547, 0.5476], ["O", 0.1458, 0.0262, 0.8219], ["Ta", 0.8783, 0.0015, 0.3669], ["O", 0.9413, 0.1003, 0.238], ["O", 0.8287, 0.3641, 0.782], ["Si", 0.9289, 0.4728, 0.1982], ["O", 0.5829, 0.5695, 0.0049], ["O", 0.6693, 0.7216, 0.4078], ["O", 0.544, 0.1158, 0.9305], ["Ta", 0.2038, 0.0908, 0.9599], ["Ta", 0.8606, 0.4996, 0.6776], ["O", 0.6126, 0.7707, 0.8537], ["O", 0.3773, 0.6864, 0.6665], ["O", 0.1932, 0.5031, 0.3041], ["O", 0.5308, 0.3611, 0.1406], ["Ta", 0.9599, 0.6503, 0.4073], ["O", 0.9904, 0.9719, 0.6655], ["O", 0.7631, 0.9265, 0.461], ["O", 0.2031, 0.6733, 0.1366], ["O", 0.6578, 0.2073, 0.0718], ["O", 0.3921, 0.191, 0.607], ["O", 0.1286, 0.6964, 0.6816], ["O", 0.9163, 0.3393, 0.1693], ["Si", 0.6874, 0.9205, 0.1466], ["O", 0.5715, 0.8334, 0.5677], ["Ta", 0.2098, 0.3458, 0.3326], ["Ta", 0.4504, 0.536, 0.6552], ["O", 0.149, 0.8589, 0.5402], ["Ta", 0.0239, 0.8211, 0.6248], ["Ta", 0.0538, 0.6628, 0.813], ["O", 0.2054, 0.3313, 0.1782], ["O", 0.2084, 0.4606, 0.9745], ["O", 0.4504, 0.1498, 0.1943], ["O", 0.2083, 0.0188, 0.4132], ["Ta", 0.1974, 0.5139, 0.1401], ["Ta", 0.6673, 0.6371, 0.8709], ["O", 0.6621, 0.4912, 0.4032], ["O", 0.5592, 0.5484, 0.7607], ["O", 0.777, 0.6118, 0.7464], ["Ta", 0.2877, 0.0857, 0.5398], ["O", 0.1852, 0.9389, 0.0197], ["O", 0.7501, 0.1327, 0.8058], ["O", 0.8172, 0.5409, 0.1556], ["O", 0.2158, 0.2391, 0.8622], ["O", 0.9644, 0.784, 0.0765], ["Ta", 0.1237, 0.8024, 0.0787], ["O", 0.7285, 0.4467, 0.6021], ["Ta", 0.7008, 0.1044, 0.9551], ["Ta", 0.7033, 0.3499, 0.4763], ["O", 0.556, 0.915, 0.3737], ["O", 0.8826, 0.715, 0.2832], ["Ta", 0.8383, 0.2296, 0.7086], ["O", 0.0015, 0.9176, 0.3805], ["O", 0.3335, 0.4611, 0.7463], ["Ta", 0.4579, 0.0081, 0.2838], ["O", 0.1019, 0.7047, 0.3902], ["O", 0.0972, 0.1632, 0.054], ["O", 0.4239, 0.1035, 0.4143], ["O", 0.9788, 0.1652, 0.7597], ["O", 0.3573, 0.9457, 0.5991], ["O", 0.1377, 0.7121, 0.9367], ["O", 0.4991, 0.6181, 0.5053], ["Si", 0.6483, 0.8516, 0.4525], ["O", 0.9541, 0.7755, 0.7784], ["Ta", 0.4304, 0.2754, 0.47], ["O", 0.3326, 0.9229, 0.2704], ["O", 0.775, 0.9654, 0.2407], ["O", 0.9903, 0.5202, 0.788], ["O", 0.3452, 0.123, 0.0087], ["O", 0.7006, 0.7823, 0.1447], ["O", 0.7317, 0.2275, 0.5881], ["O", 0.1301, 0.8597, 0.2256], ["O", 0.363, 0.524, 0.119], ["O", 0.2604, 0.2345, 0.4508], ["O", 0.9189, 0.7648, 0.5265], ["Ta", 0.2929, 0.3731, 0.8772], ["Si", 0.591, 0.6075, 0.3996], ["Si", 0.068, 0.0719, 0.7189], ["O", 0.9201, 0.1294, 0.4585], ["O", 0.9406, 0.3105, 0.5887], ["O", 0.9539, 0.5062, 0.3274], ["O", 0.4736, 0.4007, 0.5694], ["O", 0.5386, 0.6009, 0.2703], ["O", 0.5595, 0.9613, 0.1605], ["O", 0.0598, 0.301, 0.3867], ["Ta", 0.5151, 0.5144, 0.1363], ["Ta", 0.4923, 0.2131, 0.0567], ["O", 0.1583, 0.1159, 0.6264], ["O", 0.3715, 0.3754, 0.3562], ["Ta", 0.1891, 0.865, 0.3756], ["O", 0.421, 0.3296, 0.9534], ["Ta", 0.4138, 0.8011, 0.5626], ["O", 0.7261, 0.9618, 0.0192], ["O", 0.0353, 0.5151, 0.1209], ["O", 0.797, 0.6638, 0.9691], ["O", 0.8346, 0.3186, 0.3945], ["O", 0.5816, 0.2659, 0.4144]]}, "structure_after_r2scan": {"lattice_angstrom": [[11.864, -0.344, 0.165], [-0.344, 11.772, -0.062], [0.165, -0.062, 11.689]], "sites_fractional": [["Si", 0.9416, 0.2792, 0.4614], ["Ta", 0.8403, 0.6996, 0.1285], ["O", 0.3179, 0.7828, 0.4397], ["O", 0.8494, 0.1402, 0.0071], ["Ta", 0.9495, 0.1886, 0.1123], ["O", 0.9482, 0.5355, 0.5437], ["O", 0.118, 0.026, 0.8222], ["Ta", 0.8781, 0.0049, 0.3719], ["O", 0.9374, 0.1051, 0.2412], ["O", 0.8142, 0.3417, 0.7855], ["Si", 0.9394, 0.469, 0.1821], ["O", 0.6111, 0.5609, 0.9962], ["O", 0.6676, 0.7436, 0.399], ["O", 0.5315, 0.0775, 0.9484], ["Ta", 0.1963, 0.0935, 0.9512], ["Ta", 0.8815, 0.4729, 0.6782], ["O", 0.6516, 0.7751, 0.8611], ["O", 0.3883, 0.6912, 0.6549], ["O", 0.203, 0.5181, 0.2931], ["O", 0.5174, 0.3549, 0.1382], ["Ta", 0.9496, 0.6363, 0.4113], ["O", 0.9776, 0.9805, 0.6447], ["O", 0.749, 0.948, 0.4696], ["O", 0.2163, 0.6767, 0.1028], ["O", 0.6541, 0.2256, 0.0315], ["O", 0.3807, 0.2167, 0.6059], ["O", 0.0624, 0.6937, 0.6964], ["O", 0.9149, 0.3339, 0.1588], ["Si", 0.6919, 0.9028, 0.1564], ["O", 0.5788, 0.8268, 0.594], ["Ta", 0.2132, 0.3607, 0.34], ["Ta", 0.4685, 0.5473, 0.6444], ["O", 0.1328, 0.85, 0.5505], ["Ta", 0.9913, 0.8184, 0.6291], ["Ta", 0.9724, 0.671, 0.8344], ["O", 0.2225, 0.3341, 0.1872], ["O", 0.2381, 0.4478, 0.9715], ["O", 0.4696, 0.1317, 0.1885], ["O", 0.2071, 0.0136, 0.421], ["Ta", 0.2145, 0.5191, 0.1302], ["Ta", 0.6908, 0.6378, 0.8637], ["O", 0.6959, 0.5156, 0.4129], ["O", 0.5762, 0.5725, 0.7495], ["O", 0.8126, 0.6074, 0.7484], ["Ta", 0.2859, 0.0917, 0.5396], ["O", 0.1869, 0.94, 0.0149], ["O", 0.7331, 0.1047, 0.7958], ["O", 0.8352, 0.5361, 0.1353], ["O", 0.226, 0.2307, 0.8478], ["O", 0.9628, 0.8035, 0.099], ["Ta", 0.1251, 0.8038, 0.0784], ["O", 0.7332, 0.4496, 0.6173], ["Ta", 0.6904, 0.0915, 0.9513], ["Ta", 0.6947, 0.3634, 0.485], ["O", 0.5211, 0.905, 0.4207], ["O", 0.8705, 0.7005, 0.2874], ["Ta", 0.8222, 0.212, 0.7043], ["O", 0.9931, 0.9189, 0.3874], ["O", 0.3529, 0.4585, 0.7303], ["Ta", 0.4599, 0.0053, 0.2961], ["O", 0.0908, 0.6987, 0.395], ["O", 0.0925, 0.1649, 0.0457], ["O", 0.4292, 0.1109, 0.4216], ["O", 0.9679, 0.1676, 0.7523], ["O", 0.3561, 0.958, 0.6047], ["O", 0.0813, 0.7154, 0.9397], ["O", 0.5092, 0.6153, 0.4918], ["Si", 0.6409, 0.8586, 0.4712], ["O", 0.9182, 0.8109, 0.7816], ["Ta", 0.4323, 0.2891, 0.466], ["O", 0.333, 0.9242, 0.2746], ["O", 0.7872, 0.944, 0.2447], ["O", 0.9842, 0.5085, 0.7995], ["O", 0.3346, 0.135, 0.0112], ["O", 0.7013, 0.7657, 0.1347], ["O", 0.7186, 0.2304, 0.5849], ["O", 0.1366, 0.842, 0.2333], ["O", 0.3824, 0.5404, 0.1154], ["O", 0.2664, 0.2308, 0.4295], ["O", 0.8929, 0.748, 0.525], ["Ta", 0.3119, 0.3662, 0.8617], ["Si", 0.6101, 0.6145, 0.394], ["Si", 0.0543, 0.0741, 0.7128], ["O", 0.9177, 0.1411, 0.463], ["O", 0.9334, 0.3196, 0.5971], ["O", 0.958, 0.5026, 0.3133], ["O", 0.5136, 0.4051, 0.5654], ["O", 0.567, 0.5878, 0.2638], ["O", 0.5689, 0.9313, 0.2011], ["O", 0.0608, 0.3192, 0.3989], ["Ta", 0.529, 0.5098, 0.1278], ["Ta", 0.4881, 0.2058, 0.0478], ["O", 0.1584, 0.122, 0.6296], ["O", 0.366, 0.4111, 0.39], ["Ta", 0.1831, 0.8547, 0.3911], ["O", 0.4393, 0.3214, 0.9296], ["Ta", 0.4174, 0.8191, 0.5595], ["O", 0.7141, 0.9581, 0.0311], ["O", 0.0542, 0.5027, 0.1084], ["O", 0.8357, 0.6645, 0.9567], ["O", 0.8303, 0.33, 0.4046], ["O", 0.5798, 0.2838, 0.3966]]}, "run_times": ["r²SCAN and HSE06 on the channel's crystal in our DFT code (8 atoms): 91 s on 16 vCPUs (AMD EPYC).", "melt, quench and vibrations of the glass with PET-MAD, 6 runs (102 atoms): 1,055 to 2,287 s each on 4 vCPUs (AMD EPYC, Intel Xeon).", "r²SCAN relaxation of the glass in our DFT code, 6 runs (102 atoms): 179 to 364 s each on 16 vCPUs (AMD EPYC, Intel Xeon).", "levels of the glass in our DFT code, once with HSE06 and twice with dielectric-dependent PBE0, 6 runs (102 atoms): 189 to 661 s each on 16 vCPUs (AMD EPYC, Intel Xeon).", "melt and quench of the insulator on the channel with PET-MAD, 10 runs (236 atoms): 556 to 1,255 s each on 16 vCPUs (AMD EPYC, Intel Xeon).", "r²SCAN relaxation of the stack in our DFT code, 10 runs (236 atoms): 206 to 521 s each on 16 vCPUs (AMD EPYC, Intel Xeon)."]}